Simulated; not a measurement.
{"formula": "Na3Mg2WO6", "space_group": "C2/m", "property": "effective masses", "method": {"name": "r²SCAN+U without spin–orbit coupling or phonons, as the bare bands' conductivity masses, averaged over each edge's carriers at 300 K", "program": "The DFT code and BoltzTraP2 26.3.1"}, "notes": ["A carrier's mass is the harmonic mean over directions.", "The distance to the next band is the least at one k-point, among the states within 0.1 eV of the edge.", "Spin–orbit coupling on its heavy atoms can change the masses markedly.", "The moments are held in their order, which a real crystal may have lost at 300 K. Another order, even of nearly the same energy, can halve or double a heavy mass.", "Values are capped at 50 mₑ. A heavier mass is only rough, and the interpolation's noise can make it far too light.", "These masses can depend strongly on the U, and with the same U two codes differed by a quarter in one of our tests. Real carriers in such a crystal may hop as small polarons, which are left out.", "The remaining notes are on the crystal's structure and ground state.", "The gap in r²SCAN+U may be too narrow, but a U on Mo or W can also open a gap in a crystal that is really a metal.", "The magnetic orders were compared without spin–orbit coupling, which is strong on W, and can change which is lowest.", "r²SCAN+U can choose the wrong magnetic order, or give one to a crystal that really has none.", "A U can give moments to a compound with one d electron that really has none, as it does the metal SrVO₃, and VO₂, whose ions really pair."], "caution": "Some of these results are doubtful; see the notes after them.", "structure": {"cell": {"a": 5.268, "b": 9.297, "c": 5.607, "beta": 108.17}, "sites": [["Na", "2a", 0, 0, 0], ["Na", "4g", 0, 0.3262, 0], ["Mg", "4h", 0, 0.1707, 0.5], ["W", "2d", 0, 0.5, 0.5], ["O", "4i", 0.2565, 0, 0.6974], ["O", "8j", 0.2289, 0.3394, 0.7046]], "relaxed_in": "r²SCAN+U (U = 3 eV on W)", "starting_structure": "a calculated one from the Alexandria database"}, "values": {"electron_mass_mₑ": 4.7, "electron_masses_by_direction_mₑ": {"along a": 2.0, "along b": 8.7, "normal to the ab plane": 39}, "electron_density_of_states_mass_mₑ": 8.6, "effective_density_of_conduction_states_at_300_K_per_cm3": 6.3e+20, "distance_to_the_next_conduction_band_of_its_spin_eV": 0.05, "hole_mass_mₑ": 19, "hole_masses_by_direction_mₑ": {"along b": 9.2, "at 8° from a": 25, "at 8° from the normal to the ab plane": "over 50"}, "hole_density_of_states_mass_mₑ": 20, "effective_density_of_valence_states_at_300_K_per_cm3": 2.2e+21, "distance_to_the_next_valence_band_of_its_spin_eV": 2.22}, "ground_state": {"method": "r²SCAN+U", "program": "dft", "energy_above_hull_meV_per_atom": 35, "magnetic_order": "antiferromagnetic"}, "notes_on_the_results": {"notes": ["Holes: 9.17 mₑ along b, 24.6 at 8° from a and 140 at 8° from the normal to the ab plane, with a harmonic mean of 19.1. Their density-of-states mass, with all bands and valleys, is 19.7 mₑ. At the edge's own wavevector, the next band of its spin lies 2.37 eV lower. Among the states within 0.1 eV of the edge, that vertical distance falls to about 2.22 eV.", "The magnetic cell is twice as large as the crystal's primitive cell. That folds the bands, so the next band can be the same one, brought from another wavevector.", "The remaining notes are on the crystal's structure and ground state.", "The lowest calculated mixture of competing phases rests on the fitted energy of W, with which that metal's compounds are usually off by 0.1 eV for each of its atoms, and seldom by over 0.3. Alloys and other metal-rich compounds of W are left out in r²SCAN+U, and one of them might lower the mixture."], "on_the_method": {"known_error": "We have no test on magnets or on bands as narrow as its electrons' and holes', whose masses depend strongly on the functional and the U, and whose real carriers often hop as small polarons."}}, "run_times": {"this_property": ["r²SCAN+U single point with band energies, 6 runs (24 atoms, 144 k-points, spin-polarised): from 18 s (bands at 1 k-point) to 95 s (bands at 320 k-points) on 16 vCPUs (Intel Xeon), summing to 5.7 min.", "BoltzTraP2, band interpolation and Boltzmann transport (24 atoms, 8 bands, 352 irreducible k-points): 7 s on 4 vCPUs (AMD EPYC).", "Together these used 92 vCPU-minutes."]}}